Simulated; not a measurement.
{"formula": "Y6NiIr5", "space_group": "Cmmm", "property": "Bader charges", "method": {"name": "r²SCAN, with Bader's analysis of the density", "program": "our DFT code", "known_error": "In our tests on over 100 crystals, our DFT code's and VASP's mean charges of an element differed by 0.01 e in the median, and by about 0.3 e at most, in perchlorates, where our DFT code's match a calculation with all the electrons."}, "notes": ["Sites are numbered by element in the order of the structure's list, and are given only where an element's atoms differ by 0.05 e or more.", "A Bader charge is not an oxidation state: in a salt it's usually smaller, and in an alloy it also counts how the atoms share the space.", "Our own script averages the atoms' charges, and gives any maximum of the density on a bond between two like atoms of a non-metal or metalloid to those atoms.", "Electrons between the atoms, as in an electride, count as an atom's unless the density has a maximum there.", "The values leave out spin–orbit coupling.", "The remaining notes are on the crystal's structure and ground state.", "The magnetic orders were compared without spin–orbit coupling, which is strong on Ir, and can change which is lowest."], "caution": "The crystal's structure or ground state is in some doubt; see the notes after the results.", "structure": {"cell": {"a": 4.822, "b": 14.479, "c": 6.825}, "sites": [["Y", "4k", 0, 0, 0.2494], ["Y", "8n", 0, 0.3334, 0.2492], ["Ni", "2b", 0.5, 0, 0], ["Ir", "2c", 0.5, 0, 0.5], ["Ir", "4i", 0, 0.1652, 0], ["Ir", "4j", 0, 0.1671, 0.5]], "relaxed_in": "r²SCAN", "starting_structure": "a calculated one from the Alexandria database"}, "values": {"mean_charges_e": {"Y": 1.67, "Ni": -1.0, "Ir": -1.8}, "charges_of_unlike_sites_e": {"Ir1": -1.87, "Ir2": -1.88, "Ir3": -1.69}, "mean_basin_volumes_Å3": {"Y": 13.9, "Ni": 20.1, "Ir": 26.9}}, "ground_state": {"method": "r²SCAN", "program": "our DFT code", "energy_above_hull_meV_per_atom": 30, "magnetic_order": "ferromagnetic", "kind_of_order_is_decided_in_this_method": false}, "notes_on_the_results": {"notes": ["The remaining notes are on the crystal's structure and ground state.", "The magnetic order is undecided, since the lowest states are too close to rank with confidence. DFT often gives a metal weak moments that the real one lacks, so this one's may not be real."]}, "run_times": {"this_property": ["Our DFT code, r²SCAN single point with Bader charges (12 atoms, 384 k-points, spin-polarised): 72 s on 16 vCPUs (AMD EPYC)."]}}